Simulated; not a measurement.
{"formula": "HgBeS2", "space_group": "I-42d", "property": "point defect", "of": {"defect": "Tm on Hg's site"}, "method": {"name": "HSE06 supercell at one k-point, with the atoms held where r²SCAN left them after a search in PBEsol, and corrected for its size, with the 4f electrons of Tm held in the core, as many as Tm³⁺ has", "program": "VASP 6.6.1, with our DFT code for the band gap and the permittivities, and pydefect 0.10.1 for the correction", "known_error": "This sort of defect wasn't checked systematically, but donors' levels deeper than 0.1 eV were 0.3 eV from measured ones on average, and anion vacancies' 0.5 eV; any level at which the 4f shell of Tm gains or loses an electron is missing, and so is any charge that needs one."}, "notes": ["Charges from +1 to −1 were calculated, in a supercell of 48 atoms whose images lie 10.1 Å apart. There, at one mean-value k-point, away from Γ, VASP relaxed eleven defect structures with PBEsol, and then, with r²SCAN, the best at each charge that the defect held. A relaxation stops, often at its first step in the second functional, once it is predicted to gain under 4 meV more in the first or 8 meV in the second, and that gain is counted. One that runs out of steps may have up to 50 meV left. The size correction (after Kumagai and Oba) uses a static permittivity of 12.8 to 19.1 by axis.", "VASP then ran HSE06 on four of the defect's structures and on the perfect cell, with the atoms held. Those are the states that were stable in r²SCAN or might become so, and the hybrid hasn't tested any other charge. The valence-band top is the perfect cell's highest level, moved by r²SCAN's step from its k-point to the true top, and the gap of 2.5 eV is HSE06's by our DFT code. These values leave out spin–orbit coupling, which hardly changes the ground state's gap.", "The 4f electrons of Tm are held in the core, so any band edge, level or trapping that they would bring is left out.", "Only the nearest neighbours are listed, so longer bonds may be left out.", "The remaining notes are on the crystal's structure and ground state.", "The gap in r²SCAN is typically 20 to 30% too narrow, by our tests."], "caution": "Some of these results are doubtful; see the notes after them.", "values": {"host_band_gap_eV": 2.5, "stable_charges": [1, 0], "further_charges_may_be_stable": true, "transition_levels": [{"charges": "+1/0", "above_valence_band_eV": 2.48, "below_conduction_band_eV": 0.02, "kind": "shallow donor"}]}, "structure": {"cell": {"a": 5.481, "c": 10.228}, "sites": [["Hg", "4a", 0, 0, 0], ["Be", "4b", 0, 0, 0.5], ["S", "8d", 0.3182, 0.25, 0.125]], "relaxed_in": "r²SCAN", "starting_structure": "a calculated one from the Alexandria database"}, "ground_state": {"method": "r²SCAN", "program": "our DFT code", "energy_above_hull_meV_per_atom": 45, "magnetic_order": "none"}, "notes_on_the_results": {"notes": ["As the Fermi level rises through the gap, the defect's charge goes from +1 to 0. (+1/0) is shallow: no deeper state of its electron was found, and a hydrogen-like model with a calculated band mass of 0.26 free-electron masses binds it by roughly 0.016 eV. No negative state was found to be stable in the gap (but no starting structure put a second electron into the first one's distortion).", "Counting from the valence-band top, the study from r²SCAN's energies, in the same gap, has (+1/0) at 2.38 eV. That study's energy at a charge of 0 isn't plain r²SCAN's, whose self-interaction tends to spread a carrier. The trapped electron's energy is taken from its orbital, as calculated in the same structure without that carrier. Not all of that study's levels are settled.", "At a charge of +1, it has 4 S at 2.54 to 2.58 Å, where Hg had 4 S at 2.56 Å.", "A shallow level's depth isn't the hybrid's own, since the model takes its mass and permittivity from the study in r²SCAN. HSE06 often makes so wide a gap too narrow, by a few tenths of an eV or, in the widest, by over 2 eV, so levels may lie further from one edge or both than is given, and one just inside the true gap may be missed."]}, "run_times": {"this_property": ["Our DFT code, r²SCAN single point (8 atoms, 75 k-points): 5 s on 4 vCPUs (Intel Xeon).", "Our DFT code, HSE06 single point with band energies (8 atoms, 75 k-points, bands at 1 k-point): 31 s on 16 vCPUs (Intel Xeon).", "Our DFT code, r²SCAN single point with band energies (8 atoms, 147 k-points, bands at 4 k-points): 4 s on 4 vCPUs (AMD EPYC 9R45).", "Our DFT code, r²SCAN DFPT Γ-point phonons, permittivity and Born charges with their ground state (8 atoms, 5×5×5 k-mesh, further k-points of its own for the field's response): 23 s on 16 vCPUs (AMD EPYC).", "Our DFT code, r²SCAN DFPT Γ-point phonons with their ground state (8 atoms, 432 k-points): 28 s on 16 vCPUs (AMD EPYC).", "pydefect, finite-size charge corrections, 17 runs: 1 to 4 s each on 4 vCPUs, summing to 30 s.", "Its runs, timed or not, include those on the perfect crystal, and the semilocal search for the defect's structures."]}}